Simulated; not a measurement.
{"formula": "Mg4AuSn2", "space_group": "Cmmm", "property": "relaxed structure and formation energy", "method": {"name": "r²SCAN", "program": "dft", "known_error": "On alloys and other crystals with few anions or none in our tests, it missed measured formation enthalpies by 0.05 eV per atom and volumes by 1.5% on average. Its competing phases and elements may have used any of our builds. Put on one zero, their energies agreed within 0.13 meV per atom in nine of ten, but about one magnetic run in fifty ended in another state."}, "notes": ["A learned potential took the relaxation's first steps, and DFT finished it. No distortion of lower symmetry was looked for, except any that an order of spins or orbitals brings, so the crystal may be unstable against one.", "The values with spin–orbit coupling rest on a further run, with no atom moved. All the others leave it out.", "The hull is built from a list of measured and predicted phases of these elements, in the same method. Most of those were relaxed by a learned potential and then loosely by DFT, which in a few left the potential's cell as it was.", "In our tests the cohesive energies of 22 transition metals missed by 0.4 eV per atom on average, and a compound carries its elements' errors in proportion.", "The states at the Fermi level are averaged over about 0.1 eV.", "A label such as Mg1 counts that element's sites, in the structure's order.", "The formation energy is relative to hcp Mg, fcc Au and grey Sn.", "Our list of phases has no other structure of this formula, so none was compared.", "r²SCAN puts grey tin, the reference for Sn, about 0.1 eV per atom too far below white tin, the metal (against the real difference in Mehl et al., arXiv:2010.07168). So a metal's formation energy can be about 0.1 eV too high for each Sn atom, as our fit to measured intermetallics also finds, with a wide scatter. That changes its energy above the hull only where elemental Sn is a competing phase."], "structure": {"cell": {"a": 8.168, "b": 8.445, "c": 4.579}, "sites": [["Mg", "4e", 0.25, 0.25, 0], ["Mg", "4h", 0.1918, 0, 0.5], ["Au", "2a", 0, 0, 0], ["Sn", "4j", 0, 0.3145, 0.5]], "relaxed_in": "r²SCAN", "before_relaxation": {"source": "a calculated one from the Alexandria database", "space_group": "Cmmm", "cell": {"a": 8.151, "b": 8.59, "c": 4.637}, "sites": [["Mg", "4e", 0.25, 0.25, 0], ["Mg", "4h", 0.1904, 0, 0.5], ["Au", "2a", 0, 0, 0], ["Sn", "4j", 0, 0.3159, 0.5]]}}, "values": {"formation_energy_eV_per_atom": -0.216, "energy_above_hull_meV_per_atom": 142, "cohesive_energy_eV_per_atom": 2.61, "band_gap_eV": 0.0, "states_at_fermi_level_per_eV_per_atom": 0.36, "unenhanced_sommerfeld_coefficient_mJ_per_K2_per_mol_of_atoms": 0.84, "density_g_per_cm3": 5.59, "volume_Å3_per_atom": 22.56, "magnetic_order": "none", "formation_energy_with_spin_orbit_eV_per_atom": -0.221, "band_gap_with_spin_orbit_eV": 0.0, "states_at_fermi_level_with_spin_orbit_per_eV_per_atom": 0.36, "dimensions_of_bonding": 3, "is_polar": false, "nearest_neighbours_Å": {"Mg–Au": 2.77, "Mg–Sn": 2.97}, "neighbours": {"Mg1": "2 Au at 2.94 Å, 4 Sn at 3.12 Å and 4 Mg at 3.15 Å", "Mg2": "2 Au at 2.77 Å, 4 Sn (2 at 2.97 and 2 at 3.08 Å) and 5 Mg (1 at 3.13 and 4 at 3.15 Å)", "Au": "8 Mg (4 at 2.77 and 4 at 2.94 Å) [distorted cube]", "Sn": "8 Mg (2 at 2.97, 2 at 3.08 and 4 at 3.12 Å) and 1 Sn at 3.13 Å"}, "shortest_distances_of_other_pairs_Å": {"Au–Sn": 3.51}, "lowest_mixture_of_other_formulas": [{"formula": "Mg2Sn", "space_group": "Fm-3m", "share_of_atoms": 0.589, "formation_energy_eV_per_atom": -0.26, "structure_is_from": "the Materials Project"}, {"formula": "MgAuSn", "space_group": "F-43m", "share_of_atoms": 0.268, "formation_energy_eV_per_atom": -0.473, "structure_is_from": "the Materials Project"}, {"formula": "Mg5Au3", "space_group": "I4/mcm", "share_of_atoms": 0.143, "formation_energy_eV_per_atom": -0.542, "structure_is_from": "Alexandria"}], "energy_above_that_mixture_meV_per_atom": 142}, "notes_on_the_results": {"notes": ["No lower state came from starting with parallel or opposed spins."]}, "run_times": {"relaxation_and_ground_state": ["The learned potential PET-MAD, first guess at the structure, which DFT may not use (7 atoms): 11 s on 4 vCPUs (Intel Xeon).", "r²SCAN single point, 11 runs: from 6 s (7 atoms, 54 k-points, spin-polarised) to 32 s (14 atoms, 96 k-points, spin-polarised, light settings) on 4 vCPUs, summing to 3.5 min.", "r²SCAN relaxation, 2 runs (7 atoms): 14 s (250 k-points, 7 steps) and 18 s (600 k-points, 5 steps) on 16 vCPUs (Intel Xeon).", "r²SCAN single point with band energies (7 atoms, 300 k-points, bands at 231 k-points): 12 s on 16 vCPUs (Intel Xeon).", "r²SCAN single point with density of states (7 atoms, 128 k-points, 1,024-point k-mesh for the density of states): 12 s on 4 vCPUs (Intel Xeon).", "r²SCAN+SOC single point with density of states (7 atoms, 128 k-points, 1,024-point k-mesh for the density of states): 25 s on 16 vCPUs (Intel Xeon).", "Together these used 34 vCPU-minutes."]}}